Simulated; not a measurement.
{"formula": "Ba2P2S6", "space_group": "P2_1/c", "property": "point defect", "of": {"defect": "interstitial H"}, "method": {"name": "DD-RSH-CAM supercell at one k-point, with the atoms held where r²SCAN+rVV10 left them after a search in PBEsol, and corrected for its size", "program": "VASP 6.6.1, with our DFT code for the band gap and the permittivities, and pydefect 0.10.1 for the correction", "known_error": "Hydrogen's levels were 0.13 eV from measured ones on average in eight semiconductors, though in wide gaps it came out deep where a shallow state is also seen."}, "notes": ["Charges from +1 to −1 were calculated, in a supercell of 60 atoms whose images lie 10.1 Å apart. There, at one mean-value k-point, away from Γ, VASP relaxed 13 defect structures with PBEsol, and then, with r²SCAN+rVV10, the best at each charge that the defect held. A relaxation stops, often at its first step in the second functional, once it is predicted to gain under 4 meV more in the first or 8 meV in the second, and that gain is counted. One that runs out of steps may have up to 50 meV left. The size correction (after Kumagai and Oba) uses a static permittivity of 8.2 to 9.1 by axis.", "Only its likeliest places were calculated, so a lower one may have been missed. Only the nearest neighbours are listed, so longer bonds may be left out.", "The remaining notes are on the crystal's structure and ground state.", "The gap in r²SCAN+rVV10 is typically 20 to 30% too narrow, by our tests."], "values": {"host_band_gap_eV": 5.08, "stable_charges": [1, -1], "transition_levels": [{"charges": "+1/-1", "above_valence_band_eV": 2.8, "below_conduction_band_eV": 2.28}]}, "structure": {"cell": {"a": 6.738, "b": 7.568, "c": 11.951, "beta": 123.17}, "sites": [["Ba", "4e", 0.2103, 0.0932, 0.2497], ["P", "4e", 0.1067, 0.6154, 0.061], ["S", "4e", 0.1369, 0.2054, 0.9622], ["S", "4e", 0.283, 0.7023, 0.9784], ["S", "4e", 0.3136, 0.5265, 0.2508]], "relaxed_in": "r²SCAN+rVV10", "starting_structure": "a measured one from the Crystallography Open Database"}, "ground_state": {"method": "r²SCAN+rVV10", "program": "our DFT code", "energy_above_hull_meV_per_atom": 0, "magnetic_order": "none"}, "notes_on_the_results": {"notes": ["VASP then ran DD-RSH-CAM on three of the defect's structures and on the perfect cell, with the atoms held. Those are the states that were stable in r²SCAN or might become so, and the hybrid hasn't tested any other charge. The valence-band top is the perfect cell's highest level, moved by r²SCAN's step from its k-point to the true top, and the gap of 5.1 eV is DD-RSH-CAM's by our DFT code. DD-RSH-CAM's share of exact exchange falls from 100% at short range to 22% at long range, which is the inverse of the crystal's electronic permittivity, and is half way between at 0.4 Å.", "As the Fermi level rises through the gap, the defect's charge goes from +1 to −1. (+1/−1) lies 2.80 eV above the valence-band top and 2.28 eV below the conduction-band bottom. It takes more than one electron at once (negative U), and there the charge 0 lies 0.50 eV higher.", "Counting from the valence-band top, the study from r²SCAN+rVV10's energies, in HSE06's gap of 4.3 eV, has (+1/−1) at 2.26 eV. That puts (+1/−1) 2.04 eV below HSE06's conduction-band bottom.", "At a charge of +1, it has 1 S at 1.36 Å. At a charge of −1, it has 1 P at 1.44 Å."]}, "run_times": {"this_property": ["Our DFT code, r²SCAN DFPT permittivity and Born charges with their ground state (20 atoms, 24 k-points, further k-points of its own for the field's response): 24 s on 16 vCPUs (AMD EPYC).", "Our DFT code, RPA@r²SCAN dielectric matrix at one q-point with its ground state (20 atoms, 2 k-points, 2,128 empty bands, 100 eV screening cutoff): 2.5 min on 16 vCPUs (AMD EPYC).", "Our DFT code, DD-RSH-CAM single point (20 atoms, 12 k-points): 85 s on 16 vCPUs (AMD EPYC).", "Our DFT code, DD-RSH-CAM's screened stand-in single point with band energies (20 atoms, 12 k-points, bands at 5 k-points): 3.2 min on 16 vCPUs (AMD EPYC).", "Our DFT code, r²SCAN single point (20 atoms, 24 k-points): 14 s on 4 vCPUs (AMD EPYC).", "Our DFT code, r²SCAN single point (20 atoms, 72 k-points): 11 s on 16 vCPUs (AMD EPYC).", "Our DFT code, r²SCAN single point with band energies, 2 runs (20 atoms, 24 k-points): 9 s (bands at 31 k-points) and 14 s (bands at 52 k-points) on 16 vCPUs (AMD EPYC).", "Our DFT code, r²SCAN single point with band energies (20 atoms, 36 k-points, bands at 4 k-points): 16 s on 4 vCPUs (AMD EPYC).", "Our DFT code, HSE06 single point with band energies (20 atoms, 12 k-points, bands at 5 k-points): 3.0 min on 16 vCPUs (AMD EPYC).", "Our DFT code, r²SCAN DFPT Γ-point phonons, permittivity and Born charges with their ground state (20 atoms, 24 k-points, further k-points of its own for the field's response): 62 s on 16 vCPUs (AMD EPYC).", "pydefect, finite-size charge corrections, 15 runs: 2 to 3 s each on 4 vCPUs (AMD EPYC), summing to 35 s.", "Its runs, timed or not, include those on the perfect crystal, and the semilocal search for the defect's structures."]}}